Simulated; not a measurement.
{"formula": "AgCd2InS4", "space_group": "I-42m", "property": "doping limits", "method": {"name": "r²SCAN+rVV10 supercells of the charged native defects, at one k-point, corrected for their size, and set against HSE06's band edges", "program": "VASP 6.6.1, with our DFT code for the band edges and the permittivity, and pydefect 0.10.1 for the correction", "known_error": "Where two crystals' limits differed by 0.75 eV or more, the one with the lower value had reached the higher measured carrier density in 26 of 26 p-type pairs, mostly against three oxides, and 36 of 47 n-type ones, and in wide gaps the limits can be too hopeful by 0.7 eV or more."}, "notes": ["The limits are from vacancies of Ag, Cd, In and S; interstitial Ag, Cd, In and S; the antisites S on Ag, S on Cd, S on In, Ag on S, Cd on S, Cd on Ag, In on S, In on Ag, In on Cd, Ag on Cd, Ag on In and Cd on In. Net charges are in brackets, with any spin. With its electrons paired, each is taken at its usual charges, or, if it has none, at growing charges of both signs, up to one that is too great for it, and beyond 4 only as far as its ions' full charges lead. Unpaired electrons are tried where one of those states has a level for them. A listed state needn't be the defect's stable one anywhere in the gap, and at a high charge may include carriers that the host traps beside it. The supercell has 48 atoms, and its images lie 10.9 Å apart. There, at one mean-value k-point, away from Γ, VASP relaxed 76 defect structures with PBEsol, and then, with r²SCAN+rVV10, each defect's best at each charge that it held. A relaxation stops, often at its first step in the second functional, once it is predicted to gain under 4 meV more in the first or 8 meV in the second, and that gain is counted. One that runs out of steps may have up to 50 meV left. The size correction (after Kumagai and Oba) uses a static permittivity of 9.1 to 9.3 by axis.", "A limit is the Fermi level at which the first of these native defects costs nothing, and says nothing of whether a dopant dissolves or is shallow.", "The remaining notes are on the crystal's structure and ground state.", "r²SCAN+rVV10 puts Cu's and Ag's filled d levels too high, so such a compound's gap is typically 0.6 to 1.1 eV too narrow, and can close."], "values": {"host_band_gap_eV": 1.76, "p_type_limit_above_valence_band_eV": 0.67, "n_type_limit_below_conduction_band_eV": 0.25, "growth_for_these_limits": "the best for each doping"}, "structure": {"cell": {"a": 5.864, "c": 11.463}, "sites": [["Ag", "2a", 0, 0, 0], ["Cd", "4d", 0, 0.5, 0.25], ["In", "2b", 0, 0, 0.5], ["S", "8i", 0.2444, 0.2444, 0.377]], "relaxed_in": "r²SCAN+rVV10", "starting_structure": "a calculated one from the Alexandria database"}, "ground_state": {"method": "r²SCAN+rVV10", "program": "our DFT code", "energy_above_hull_meV_per_atom": 5, "magnetic_order": "none"}, "notes_on_the_results": {"notes": ["Aligned by the mean electrostatic potential, HSE06's valence-band top lies 0.43 eV below r²SCAN+rVV10's, and its conduction-band bottom 0.25 eV above r²SCAN+rVV10's, whose gap is 1.07 eV with the supercell's settings. The chemical potentials are bounded by the crystal's competing phases, calculated in our DFT code with r²SCAN+rVV10 at 0 K. Any lower form of its own formula is ignored. These energies put the crystal 5 meV per atom above its competing phases of other formulas, which is within the functional's error, so it is taken as level with them, which narrows the chemical potentials' range or fixes them.", "p-type limit: 0.67 eV, counted from the valence-band top into the gap. With the Fermi level there, Cd on Ag (+) costs nothing. This is with chemical potentials, counted from the elements at 0 K, of −0.12 eV for Ag, −1.49 eV for Cd, −1.96 eV for In and −0.08 eV for S, in equilibrium with solid Ag₂S from the Materials Project, solid CdS from the Materials Project, solid CdIn₂S₄ from the Materials Project and solid AgS₂ (structure by analogy). The limit depends on how stable solid AgS₂ really is, for which only a predicted structure was used.", "In that growth, with the Fermi level at the valence-band top, the formation energies, in the order in which the donors would pin it, are −0.67 eV for Cd on Ag (+), −0.65 eV for In on Cd (+), −0.62 eV for In on Ag (2+), 0.13 eV for interstitial Ag (+), 0.65 eV for interstitial Cd (2+), 1.32 eV for interstitial In (3+), 1.20 eV for the S vacancy (2+), 1.85 eV for Ag on S (3+), 3.16 eV for Cd on S (4+), 2.46 eV for S on In (3+), 2.66 eV for In on S (3+), 1.83 eV for S on In (2+, spin 1/2), 0.95 eV for In on Ag (+, spin 1/2), 2.88 eV for Cd on S (3+, spin 1/2), 1.93 eV for S on Ag (2+, spin 1/2), 1.95 eV for S on Cd (2+), 2.02 eV for Ag on S (2+, spin 1/2), 2.12 eV for interstitial In (2+, spin 1/2), 2.52 eV for Cd on S (2+), 1.34 eV for S on Ag (+), 3.35 eV for In on S (2+, spin 1/2), 1.85 eV for Ag on S (+), 1.90 eV for S on Cd (+, spin 1/2), 1.99 eV for S on In (+), 3.02 eV for interstitial In (+), 3.51 eV for Cd on S (+, spin 1/2) and 4.01 eV for In on S (+). Where a defect costs more at a greater charge, by these energies it never takes that charge with the Fermi level in the gap. Cd on Ag (+) has 4 S at 2.54 Å, where Ag had 4 S at 2.55 Å.", "n-type limit: 0.25 eV, counted from the conduction-band bottom into the gap. With the Fermi level there, Ag on Cd (−) costs nothing. By HSE06's edges that is too near the edge to tell whether n-type doping is hindered. This is with chemical potentials, counted from the elements at 0 K, of 0.00 eV for Ag, −1.25 eV for Cd, −1.60 eV for In and −0.32 eV for S, in equilibrium with elemental Ag, solid Ag₂S from the Materials Project, solid CdS from the Materials Project and solid CdIn₂S₄ from the Materials Project.", "In that growth, with the Fermi level at the conduction-band bottom, the formation energies, in the order in which the acceptors would pin it, are −0.25 eV for Ag on Cd (−), −0.14 eV for Cd on In (−), 0.09 eV for the Ag vacancy (−), 0.45 eV for Ag on In (2−), 0.48 eV for the Cd vacancy (2−), 1.87 eV for the In vacancy (3−), 0.81 eV for Ag on In (−, spin 1/2), 2.05 eV for the In vacancy (2−, spin 1/2), 2.71 eV for interstitial S (2−), 2.91 eV for the S vacancy (2−), 1.77 eV for the Cd vacancy (−, spin 1/2), 2.39 eV for the S vacancy (−, spin 1/2), 2.44 eV for In on Cd (−), 2.50 eV for interstitial S (−, spin 1/2), 7.62 eV for In on S (3−), 6.08 eV for Cd on S (2−), 6.18 eV for In on S (2−, spin 1/2), 3.35 eV for Ag on S (−), 4.99 eV for In on S (−) and 5.03 eV for Cd on S (−, spin 1/2). Where a defect costs more at a greater charge, by these energies it never takes that charge with the Fermi level in the gap. Ag on Cd (−) has 4 S at 2.51 Å, where Cd had 4 S at 2.53 Å.", "S on Ag (3+), S on Cd (4+), S on Cd (3+), In on S (5+) and In on S (4+) are left out, since each doesn't hold that charge here, and takes electrons from the valence band or from distant atoms. Ag on S (3−), Ag on S (2−), Cd on S (4−) and Cd on S (3−) are left out, since each doesn't hold that charge here, and gives electrons to the conduction band or to distant atoms. Whether a defect holds a charge was tested only in PBEsol or r²SCAN, so a state that is left out might be held with the Fermi level between r²SCAN's band edge and HSE06's. The n-type limit lies beyond r²SCAN's own band edge, so such a state could pin the Fermi level sooner. A hole or an electron in a wide orbital that is made of a band's own states is taken to move with that band's edge from r²SCAN to HSE06. The formation energies above include that change, which is 0.43 eV for S on Ag (2+, spin 1/2), 0.43 eV for the Cd vacancy (−, spin 1/2), 0.51 eV for Cd on S (2−), 0.25 eV for Cd on S (−, spin 1/2), 0.51 eV for In on S (3−), 0.25 eV for In on S (2−, spin 1/2) and 0.51 eV for In on Cd (−)."]}, "run_times": {"this_property": ["Our DFT code, r²SCAN single point, 2 runs (8 atoms): 9 s (75 k-points) and 10 s (200 k-points) on 4 vCPUs (AMD EPYC).", "Our DFT code, r²SCAN single point with band energies, 3 runs (8 atoms): from 7 s (75 k-points, bands at 3 k-points) to 15 s (75 k-points, bands at 49 k-points) on 4 vCPUs (AMD EPYC), summing to 32 s.", "Our DFT code, HSE06 single point (8 atoms, 75 k-points): 25 s on 16 vCPUs (AMD EPYC).", "Our DFT code, r²SCAN DFPT Γ-point phonons, permittivity and Born charges with their ground state (8 atoms, 147 k-points, 8×8×8 k-mesh for the density and further k-points of its own for the field's response): 71 s on 16 vCPUs (AMD EPYC).", "pydefect, finite-size charge corrections, 123 runs: 2 to 4 s each on 4 vCPUs, summing to 5.3 min.", "Its runs, timed or not, include those on the perfect crystal, and any on an element, but not those behind its hull of competing phases."]}}